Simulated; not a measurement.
{"formula": "Tl2Y2US6", "space_group": "C2/m", "property": "effective masses", "method": {"name": "r²SCAN+rVV10 without spin–orbit coupling or phonons, as the bare bands' conductivity masses, averaged over each edge's carriers at 300 K", "program": "The DFT code and BoltzTraP2 26.3.1"}, "notes": ["A carrier's mass is the harmonic mean over directions.", "The distance to the next band is the least at one k-point, among the states within 0.1 eV of the edge.", "The masses are averaged over magnetic domains.", "The moments are held in their order, which a real crystal may have lost at 300 K. Another order, even of nearly the same energy, can halve or double a heavy mass.", "Values are capped at 50 mₑ. A heavier mass is only rough, and the interpolation's noise can make it far too light.", "In reality an actinide's 5f bands are much changed by spin–orbit coupling and by correlation, which are left out, so the figures for any edge that is made of them are only a rough guide.", "The remaining notes are on the crystal's structure and ground state.", "A partly filled 5f shell has several states in r²SCAN, and a calculation can end in one that is up to 0.1 eV per atom above the lowest, with another gap and another ranking of the magnetic orders.", "The ground state's moments on uranium are the spins alone, without the orbital moments that spin–orbit coupling brings. The real moments on uranium, and their order, may be quite different, or they may vanish.", "r²SCAN puts the filled 5f levels of uranium too high and the empty ones too low, so the real gap may be much wider than r²SCAN's.", "With spin–orbit coupling a gap in r²SCAN+rVV10 is usually too narrow, so it needn't be nearer the real one than the gap without.", "r²SCAN+rVV10 can choose the wrong magnetic order, or give one to a crystal that really has none."], "caution": "Some of these results are doubtful; see the notes after them.", "values": {"electron_mass_mₑ": 9.2, "electron_masses_by_direction_mₑ": {"at 2° from a": 6.4, "along b": 7.6, "at 2° from the normal to the ab plane": 26}, "electron_density_of_states_mass_mₑ": 5.2, "effective_density_of_conduction_states_at_300_K_per_cm3": 3e+20, "distance_to_the_next_conduction_band_of_its_spin_eV": 0.19, "hole_mass_mₑ": 31, "hole_masses_by_direction_mₑ": {"along b": 19, "at 6° from a": 30, "at 6° from the normal to the ab plane": "over 50"}, "hole_density_of_states_mass_mₑ": 15, "effective_density_of_valence_states_at_300_K_per_cm3": 1.5e+21, "distance_to_the_next_valence_band_of_its_spin_eV": 0.0}, "structure": {"cell": {"a": 6.91, "b": 12.022, "c": 7.803, "beta": 107.48}, "sites": [["Tl", "4g", 0, 0.1681, 0], ["Y", "4h", 0, 0.3331, 0.5], ["U", "2c", 0, 0, 0.5], ["S", "4i", 0.2616, 0, 0.3026], ["S", "8j", 0.2303, 0.166, 0.6971]], "relaxed_in": "r²SCAN+rVV10", "starting_structure": "a calculated one from the Alexandria database"}, "ground_state": {"method": "r²SCAN+rVV10", "program": "dft", "energy_above_hull_meV_per_atom": 31, "magnetic_order": "antiferromagnetic", "kind_of_order_is_decided_in_this_method": false}, "notes_on_the_results": {"notes": ["Holes: 18.9 mₑ along b, 30.5 at 6° from a and 93 at 6° from the normal to the ab plane, with a harmonic mean of 31.2. Their density-of-states mass, with all bands and valleys, is 15.1 mₑ. At the edge's own wavevector, the next band of its spin lies 0.16 eV lower. Among the states within 0.1 eV of the edge, that vertical distance falls to zero.", "HSE06 puts a band edge in another valley, so the masses may differ from these.", "The gap of these bands, 0.89 eV, is well under HSE06's, 2.53, so their edges may be other states than the real ones, or have other shapes.", "The magnetic cell is twice as large as the crystal's primitive cell. That folds the bands, so the next band can be the same one, brought from another wavevector.", "The remaining notes are on the crystal's structure and ground state.", "The magnetic order is undecided, since the lowest states are too close to rank with confidence.", "The gap depends on the order: in r²SCAN+rVV10 and on the same k-points, another state, with a net moment of 2.0 μB per formula unit, has a gap that is 0.17 eV narrower.", "In its magnetic order, a distortion strains the crystal by up to 0.3%, which is averaged out in the structure that is given."], "on_the_method": {"known_error": "We have no test on magnets or on bands as narrow as its electrons' and holes', whose masses depend strongly on the functional, and whose real carriers often hop as small polarons."}}, "run_times": {"this_property": ["r²SCAN+rVV10 single point with band energies, 5 runs (22 atoms, 72 k-points, spin-polarised): from 62 s (bands at 291 k-points) to 3.4 min (bands at 320 k-points) on 16 vCPUs, summing to 8.6 min.", "BoltzTraP2, band interpolation and Boltzmann transport (22 atoms, 10 bands, 305 irreducible k-points): 4 s on 4 vCPUs (AMD EPYC).", "Together these used 2.3 vCPU-hours."]}}